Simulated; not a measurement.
{"fragment": "O2", "formula": "O2", "covered_by": "Cl*, 4 in the cell, or 4.0 a nm²", "face": "Rh(111)", "about": "Part of a network of reactions for the thermal atomic layer deposition of Rh on itself. The slab was cut from the crystal at rev-vdW-DF2's lattice (a = 3.811 Å), and is 6.6 Å thick, with its lowest 50% of atoms held. In rev-vdW-DF2's tests of this slab with Cl, CO and an adatom, a finer k-mesh than the energies' moved an energy of adsorption by up to 0.01 eV (0.6%), a wider cell (where the site was the same) by 0.04 eV (2.1%), and more held layers by 0.06 eV (3.0%), where the percentages are of those energies' mean size. The clean slab has no moment in rev-vdW-DF2, but r²SCAN+rVV10 has a magnetic state that is 3 meV an atom lower, which isn't used.", "method": "Plane-wave PAW DFT in our DFT code. rev-vdW-DF2 made the structures and vibrations, from starts that learned potentials proposed, and r²SCAN+rVV10, optB88-vdW and RPBE are single points on those structures. optB88-vdW is close kin to rev-vdW-DF2, so their agreement shows little. RPBE has no dispersion, so it binds large fragments too weakly, to the slab and to each other. A star marks what is adsorbed. Energies are electronic, with no zero-point energy unless they say so. PET-MAD ran with D3 dispersion. The slab is Rh64, with its lowest 32 atoms held, in a cell of 1.01 nm² by 22.5 Å, with a dipole correction. Its k-mesh is 2×2 shifted for structures and 3×3 shifted for energies, which are extrapolated from a Gaussian smearing of 0.2 eV. Each energy had a search for lower electronic states. rev-vdW-DF2's also tested for a magnet, and the other methods have spin only where it found one. In a bond or a structure the slab's atoms are marked (s) and the layer's (l), and z is from the slab's highest atom under the layer alone. Atoms count as bonded within 1.22 times the sum of their covalent radii plus 0.1 Å, and hollows of different stacking aren't told apart. Wavenumbers are with the slab held still, so by the reduced mass the stretch of a bond to one of its atoms is too low, by up to about half where that atom is much the lighter. The layer is held still too, so the stretch of a heavy atom's bond to one of its light atoms can be several times too low. The layer's copies are spectators, and whatever the equation names is added to them. Every structure has that same count, which stay whole on the slab but are arranged anew, and its energy is taken against the layer alone, as its own search arranged it, which needn't be the lowest way. What is added can squeeze the spectators into the rest of a small cell, which can cost more than on a wide face at this coverage. Only a metal atom that is added, bare or in a complex, may bond to spectators, and not if one of its ligands is their like. Any other bond to one counts as another species, and so as another step. Whether such a layer would form, or last at a process's temperature, isn't tested here.", "the_layer_alone_in_rev-vdW-DF2": {"copies_by_their_bonds": {"Cl to 3 Rh": 4}}, "known_errors": ["Against 9 binding energies of H, O and small molecules on Ru, Rh and Ir, derived from measurements, the mean absolute error was 0.33 eV (29% of the mean size) in rev-vdW-DF2, 0.49 (43%) in r²SCAN+rVV10, 0.33 (29%) in optB88-vdW and 0.29 (25%) in RPBE. In rev-vdW-DF2, all of them were too strong. RPBE's error is mostly that of NH₃ and two alkanes, which it binds too weakly or not at all. In rev-vdW-DF2, 7 differences between them of over 0.2 eV (0.61 on average) were 25% off, and 100% had the right sign. So rev-vdW-DF2 missed our pass mark (0.2 eV and 25%, with differences under 50% off and 85% right in sign). Trends between faces are barely tested. No measured case had a halogen, a precursor or a large ligand, or was on Mo or a compound.", "That check is of clean faces. Among spectators only two values were checked, water's binding among O on Ru and CO's barrier to burning among O on Rh (with 0.44 of a layer, against the measured 0.5), and the mean absolute error was 0.18 eV (20% of the mean size) in rev-vdW-DF2, 0.33 (37%) in r²SCAN+rVV10, 0.18 (21%) in optB88-vdW and 0.27 (30%) in RPBE. These are too few for a pass.", "A lower arrangement may exist. A fragment that is no step's reactant has seldom had such a start.", "Of 161 random states and tops on covered faces, a search twice as long from another seed found one lower by over 0.1 eV for 29 (18%), by 1.12 eV at most, and only a higher one for 25. It found one for 1 of the 2 that had none.", "In 14 random cases with no spin in the narrower cells, VASP's r²SCAN+rVV10 gave the saddles' heights over their two ends within 0.008 eV of this program's on average (1.0% of their mean size), and 0.04 eV at worst."], "search": "The learned potential PET-MAD relaxed 56 starts, and then 32 changes to the lowest. The starts brought the free molecule down onto the layer or into a hole in it, or took its poses from the clean face, so a lower form may lie behind a barrier. Another learned potential relaxed the lowest again. DFT relaxed 5 of the proposed structures.", "reaction": "O2(g) → O2*", "its_energy_eV": {"covered": {"rev-vdW-DF2": -1.56, "r²SCAN+rVV10": -1.49, "optB88-vdW": -1.59, "RPBE": -0.72, "range": "0.87 eV, 65% of their mean size (0.10 eV without RPBE)", "signs": "agree"}, "clean": {"rev-vdW-DF2": -1.7, "r²SCAN+rVV10": -1.71, "optB88-vdW": -1.73, "RPBE": -0.92}}, "rise_from_the_clean_face_eV": {"rev-vdW-DF2": 0.14, "r²SCAN+rVV10": 0.22, "optB88-vdW": 0.15, "RPBE": 0.2, "range": "0.08 eV, 45% of their mean size (0.08 eV without RPBE)", "signs": "agree"}, "in_rev-vdW-DF2": {"bonded": "O to 1 Rh (×2)", "bonded_on_the_clean_face": "O to 2 Rh; O to 1 Rh", "bonds_to_the_slab_Å": {"O1–Rh(s)": [1.96], "O2–Rh(s)": [1.96]}, "own_bonds_Å": {"O1–O2": 1.38}, "bader_charge_e": -0.64, "bader_charges_e": {"O1": -0.32, "O2": -0.32}, "work_function_eV": {"the_layer_alone": 5.21, "with_it": 5.49}, "wavenumbers_cm-1": "131 215 235 427 523 795", "to_the_nearest_spectators_Å": ["O1–Cl(l) 3.26", "O2–Cl(l) 3.27", "O2–Cl(l) 3.68"], "structure_Å": "O1 0.00 0.00 1.92; O2 0.58 -1.25 1.92; Rh(s) -0.35 0.54 0.07; Rh(s) 0.94 -1.77 0.06; Cl(l) -3.10 -1.02 1.88; Cl(l) 3.68 -0.22 1.83; Cl(l) 0.96 -4.91 1.84"}, "doubts": ["Some of these results are doubtful; see the notes after them."], "notes_on_the_results": {"doubts": ["In rev-vdW-DF2 1 of 3 starts of O2* on the clean face didn't stay as they were. The lowest of those became 2 O*, 2.59 eV below the given state, which may be short-lived."]}, "run_times": ["a search for a fragment's layers with the learned potential PET-MAD (80 atoms): 1,320 s on 16 vCPUs (AMD EPYC).", "anneals by molecular dynamics, and relaxations with a learned potential, and not DFT (68 atoms): 90 s on one shared H100.", "relaxations with a learned potential, and not DFT, 2 runs (68 to 70 atoms): 1 s each on one shared H100.", "rev-vdW-DF2 relaxation of a slab in our DFT code, 9 runs (68 to 70 atoms): 31 to 86 s each on 16 vCPUs (AMD EPYC).", "rev-vdW-DF2 single point on a slab in our DFT code, with a search for lower electronic states, 3 runs (68 to 70 atoms): 21 to 275 s each on 16 vCPUs (AMD EPYC).", "a search for a fragment's poses with the learned potential PET-MAD (66 atoms): 126 s on 16 vCPUs (AMD EPYC).", "a search for a fragment's poses among spectators with the learned potential PET-MAD, 2 runs (70 atoms): 176 to 301 s each on 16 vCPUs (AMD EPYC, Intel Xeon).", "r²SCAN+rVV10 single point on a slab in our DFT code, with a search for lower electronic states, 2 runs (68 to 70 atoms): 103 to 112 s each on 16 vCPUs (AMD EPYC).", "optB88-vdW single point on a slab in our DFT code, with a search for lower electronic states, 2 runs (68 to 70 atoms): 36 to 37 s each on 16 vCPUs (AMD EPYC).", "RPBE single point on a slab in our DFT code, with a search for lower electronic states, 2 runs (68 to 70 atoms): 30 to 32 s each on 16 vCPUs (AMD EPYC).", "rev-vdW-DF2 force constants of an adsorbate by finite differences in our DFT code (70 atoms): 166 s on 16 vCPUs (AMD EPYC)."]}